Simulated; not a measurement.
{"formula": "Cd3V4(PO4)6", "space_group": "P-1", "property": "electric field gradients and quadrupole couplings", "method": {"name": "r²SCAN+U (U = 1 eV on V)", "program": "dft", "known_error": "In our tests on 74 crystals, none a known magnet or with a U, 83 quadrupole couplings lay typically 10% from the measured ones, but small ones can be far off, and in four salts with nearly degenerate d orbitals Fe's Mössbauer splittings were mostly 1.6 to 3 times too large."}, "notes": ["The gradients are for atoms at rest. Vzz is the tensor's principal value of largest size. A coupling is the size of eQVzz/h, for the isotope's tabulated quadrupole moment Q (Stone, IAEA, INDC(NDS)-0833, 2021). A site's number counts its element's sites in the structure's order.", "The gradients are those of the magnetic state, whose order, uneven filling of the orbitals or slight distortion can give a site a gradient or an asymmetry that the structure's symmetry forbids. Where it makes a site's atoms differ, the largest is given. An NQR line leaves out the hyperfine field of that order, which would split it.", "The remaining notes are on the crystal's structure and ground state.", "In our tests on oxides, the gap in r²SCAN with a U missed measured ones by 0.5 eV on average, and was about as often too wide as too narrow.", "r²SCAN+U can choose the wrong magnetic order, or give one to a crystal that really has none."], "caution": "Some of these results are doubtful; see the notes after them.", "structure": {"cell": {"a": 6.486, "b": 8.69, "c": 8.867, "alpha": 90.09, "beta": 108.06, "gamma": 106.98}, "sites": [["Cd", "1a", 0, 0, 0], ["Cd", "2i", 0.2571, 0.7544, 0.2472], ["V", "2i", 0.1339, 0.8797, 0.5672], ["V", "2i", 0.3695, 0.4362, 0.1166], ["P", "2i", 0.1303, 0.6463, 0.8579], ["P", "2i", 0.2474, 0.2175, 0.7765], ["P", "2i", 0.3578, 0.1458, 0.3579], ["O", "2i", 0.0302, 0.2366, 0.6518], ["O", "2i", 0.0984, 0.4855, 0.161], ["O", "2i", 0.1369, 0.7058, 0.697], ["O", "2i", 0.1696, 0.7844, 0.9787], ["O", "2i", 0.1797, 0.094, 0.4477], ["O", "2i", 0.226, 0.2406, 0.9435], ["O", "2i", 0.2712, 0.0507, 0.7527], ["O", "2i", 0.2888, 0.016, 0.2196], ["O", "2i", 0.3219, 0.5612, 0.9177], ["O", "2i", 0.357, 0.3064, 0.2896], ["O", "2i", 0.4081, 0.8407, 0.5213], ["O", "2i", 0.4601, 0.3482, 0.7618]], "relaxed_in": "r²SCAN+U (U = 1 eV on V)", "starting_structure": "a calculated one from the Materials Project"}, "values": {"sites": {"Cd1": {"Vzz_1e21_V_per_m2": 13.3, "asymmetry": 0.67}, "Cd2": {"Vzz_1e21_V_per_m2": -6.88, "asymmetry": 0.85}, "V1": {"Vzz_1e21_V_per_m2": -8.6, "asymmetry": 0.19, "Vzz_axis": "towards a neighbouring O", "isotope": "51V", "quadrupole_coupling_size_MHz": 10.8, "highest_NQR_line_MHz": 2.31}, "V2": {"Vzz_1e21_V_per_m2": -8.02, "asymmetry": 0.51, "Vzz_axis": "towards a neighbouring O", "isotope": "51V", "quadrupole_coupling_size_MHz": 10.1, "highest_NQR_line_MHz": 2.1}, "P1": {"Vzz_1e21_V_per_m2": 2.25, "asymmetry": 0.72}, "P2": {"Vzz_1e21_V_per_m2": -1.29, "asymmetry": 0.51}, "P3": {"Vzz_1e21_V_per_m2": 1.6, "asymmetry": 0.57}, "O1": {"Vzz_1e21_V_per_m2": 8.71, "asymmetry": 0.45, "isotope": "17O", "quadrupole_coupling_size_MHz": 5.39, "highest_NQR_line_MHz": 1.56}, "O2": {"Vzz_1e21_V_per_m2": 9.4, "asymmetry": 0.84, "isotope": "17O", "quadrupole_coupling_size_MHz": 5.82, "highest_NQR_line_MHz": 1.58}, "O3": {"Vzz_1e21_V_per_m2": 9.59, "asymmetry": 0.32, "isotope": "17O", "quadrupole_coupling_size_MHz": 5.94, "highest_NQR_line_MHz": 1.75}, "O4": {"Vzz_1e21_V_per_m2": 8.35, "asymmetry": 0.6, "isotope": "17O", "quadrupole_coupling_size_MHz": 5.17, "highest_NQR_line_MHz": 1.46}, "O5": {"Vzz_1e21_V_per_m2": 9.72, "asymmetry": 0.69, "isotope": "17O", "quadrupole_coupling_size_MHz": 6.02, "highest_NQR_line_MHz": 1.68}, "O6": {"Vzz_1e21_V_per_m2": 9.09, "asymmetry": 0.74, "isotope": "17O", "quadrupole_coupling_size_MHz": 5.63, "highest_NQR_line_MHz": 1.55}, "O7": {"Vzz_1e21_V_per_m2": 9.38, "asymmetry": 0.11, "isotope": "17O", "quadrupole_coupling_size_MHz": 5.81, "highest_NQR_line_MHz": 1.74}, "O8": {"Vzz_1e21_V_per_m2": 8.02, "asymmetry": 0.79, "isotope": "17O", "quadrupole_coupling_size_MHz": 4.96, "highest_NQR_line_MHz": 1.36}, "O9": {"Vzz_1e21_V_per_m2": 9.96, "asymmetry": 0.63, "isotope": "17O", "quadrupole_coupling_size_MHz": 6.17, "highest_NQR_line_MHz": 1.73}, "O10": {"Vzz_1e21_V_per_m2": 9.43, "asymmetry": 0.36, "isotope": "17O", "quadrupole_coupling_size_MHz": 5.84, "highest_NQR_line_MHz": 1.71}, "O11": {"Vzz_1e21_V_per_m2": 9.09, "asymmetry": 0.86, "isotope": "17O", "quadrupole_coupling_size_MHz": 5.63, "highest_NQR_line_MHz": 1.52}, "O12": {"Vzz_1e21_V_per_m2": 8.75, "asymmetry": 0.47, "isotope": "17O", "quadrupole_coupling_size_MHz": 5.41, "highest_NQR_line_MHz": 1.56}}}, "ground_state": {"method": "r²SCAN+U", "program": "dft", "energy_above_hull_meV_per_atom": 0, "magnetic_order": "antiferromagnetic"}, "notes_on_the_results": {"notes": ["By Löwdin's projections, V1's d orbitals hold 3.17 electrons, and dxy + dx²−y² − (dxz + dyz)/2 − dz² is −0.66, with z along the axis of Vzz; V2's d orbitals hold 3.17 electrons, and dxy + dx²−y² − (dxz + dyz)/2 − dz² is −0.64, with z along the axis of Vzz. These counts move charge from anions to cations, so they compare only between sites with like neighbours, and to about 0.03 electron. A positive imbalance makes Vzz more positive, but uneven p orbitals, which aren't counted, often outweigh it.", "Where the asymmetry is near 1, Vzz's sign and axis say little.", "The remaining notes are on the crystal's structure and ground state.", "The crystal's relaxation began in space group P1 with 37 atoms in the primitive cell, and ended within 0.03 Å of the higher symmetry of space group P-1.", "The electrons with a U may settle in several states, and this is the lowest that a search found in this cell."]}, "run_times": {"this_property": ["r²SCAN+U single point with electric field gradients (74 atoms, 48 k-points, spin-polarised): 13 min on 16 vCPUs (Intel Xeon).", "r²SCAN+U single point (74 atoms, 48 k-points, spin-polarised): 16 min on 16 vCPUs (Intel Xeon).", "Together these used 7.7 vCPU-hours."]}}